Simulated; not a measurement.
{"formula": "Rb2PtS2", "space_group": "Immm", "property": "surface energy and band edges", "of": {"face": "(0 0 1)", "termination": "Rb, with PtS2 at 1.87 Å beneath it as cut"}, "method": {"name": "r²SCAN+rVV10 on a slab, with HSE06 for the band edges that are marked so", "program": "dft", "known_error": "In our tests on ten faces, ionisation energies were on average 0.4 eV off in HSE06 and 0.8 in r²SCAN, and up to 1.1 and 1.7 too low (MgO), and seven faces' affinities 0.3 and 0.4 eV off on average, and up to 0.9 and 1.2; the surface energy is untested."}, "notes": ["The band edges are the crystal's own, and leave out the face's states in the gap.", "The cut breaks 15.2 Rb–S (3.38 Å) bonds per nm², for the two new faces together.", "The slab is bare and stoichiometric. A learned potential (PET-OMat) chose its cut and starting positions, from which r²SCAN+rVV10 relaxed it, with its middle held. A reconstruction may have been missed.", "The values leave out spin–orbit coupling.", "The remaining notes are on the crystal's structure and ground state.", "The gap in r²SCAN+rVV10 is typically 20 to 30% too narrow, by our tests."], "caution": "Some of these results are doubtful; see the notes after them.", "values": {"surface_energy_J_per_m2": 0.56, "ionisation_energy_eV": 1.79, "electron_affinity_eV": 0.29, "ionisation_energy_hse06_eV": 2.28, "electron_affinity_hse06_eV": -0.13, "filled_surface_states_above_valence_top_eV": 0.13, "tensile_surface_stress_averaged_over_directions_N_per_m": 0.4, "outer_atoms_move_out_from_slab_middle_A": {"Rb": -0.2}}, "structure": {"cell": {"a": 3.636, "b": 7.253, "c": 9.773}, "sites": [["Rb", "4i", 0, 0, 0.3083], ["Pt", "2b", 0, 0.5, 0.5], ["S", "4g", 0, 0.2106, 0]], "relaxed_in": "r²SCAN+rVV10", "starting_structure": "a measured one from the Crystallography Open Database", "slab": {"atoms": 25, "thickness_A": 24.4, "surface_cell": {"a": 3.64, "b": 7.25, "gamma": 90.0}}}, "ground_state": {"method": "r²SCAN+rVV10", "program": "dft", "energy_above_hull_meV_per_atom": 0, "magnetic_order": "none"}, "notes_on_the_results": {"notes": ["The ionisation energy lies outside the usual range, so it may be wrong.", "The remaining notes are on the crystal's structure and ground state.", "Learned potentials relaxed some other structures of this formula and put them higher, and DFT didn't calculate them, so one may still be lower."]}, "run_times": {"this_property": ["The learned potential PET-OMat, first guess at the structure, which DFT may not use (5 atoms): 11 s on 4 vCPUs (AMD EPYC).", "The learned potential PET-OMat, screening and relaxations of candidate slabs, 3 runs (at most 128 atoms): from 26 s (1 face) to 82 s (13 faces) on 16 vCPUs (AMD EPYC), summing to 2.2 min.", "r²SCAN+rVV10 relaxation in a fixed cell, 6 runs (cell with vacuum): from 11 s (15 atoms, 15 k-points, 4 steps) to 24 s (30 atoms, 10 k-points, 5 steps) on 16 vCPUs (AMD EPYC), summing to 88 s.", "r²SCAN+rVV10 single point, 3 runs (cell with vacuum): from 9 s (15 atoms, 36 k-points) to 21 s (30 atoms, 24 k-points) on 16 vCPUs, summing to 44 s.", "r²SCAN+rVV10 single point, 10 runs: from 6 s (5 atoms, 90 k-points) to 22 s (20 atoms, 18 k-points, cell with vacuum) on 4 vCPUs (AMD EPYC), summing to 2.2 min.", "r²SCAN+rVV10 single point with band energies, 3 runs (cell with vacuum): from 18 s (25 atoms, 18 k-points, bands at 26 k-points) to 24 s (30 atoms, 24 k-points, bands at 21 k-points) on 16 vCPUs (AMD EPYC), summing to 65 s.", "r²SCAN+rVV10 single point with band energies, 2 runs (5 atoms, bands at 1 k-point): 5 s (81 k-points) and 6 s (135 k-points) on 4 vCPUs (AMD EPYC).", "HSE06 single point with band energies (5 atoms, 135 k-points, bands at 4 k-points): 15 s on 16 vCPUs (AMD EPYC).", "HSE06 single point, 3 runs (cell with vacuum): from 15 s (15 atoms, 8 k-points) to 38 s (20 atoms, 10 k-points) on 16 vCPUs (AMD EPYC), summing to 73 s.", "Together these used 2.0 vCPU-hours.", "These runs were for 3 cuts of its faces together."]}}